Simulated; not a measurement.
{"material": "amorphous SiO₂/largely crystalline HfO₂ with an oxide layer of V", "family": "dipole layers between amorphous silica and largely crystalline hafnia", "design": {"dopant": "V", "codopant": null, "share": 50}, "added_cations_1e14_per_cm2": {"V": 7.26}, "method": "Learned potentials made this structure. NEP89 quenched the two films, and PET-MAD relaxed them, and then, with every mass set to 25 u, melted the middle of the stack at 5000 K, held it at 3200 K for 4.5 ps, cooled it to 1400 K in 9 ps and then to 100 K, and relaxed it. r²SCAN at 500 eV (PAW, Γ point, dipole correction) then relaxed it for up to 12 steps, towards 0.12 eV/Å. Atoms tagged 0 stayed where the potentials put them, and those tagged 2 moved as one body. The undoped stacks' and crystalline oxides' values were calculated beforehand in the DFT code, with the same PAW files. A threshold shift is the vacuum step of a blank, which is the same stack with a layer of HfO₂, less this stack's.", "check_against_measurements": "This method missed its check: for six elements, differences between mean shifts were 0.32 V off, where 0.25 was allowed and predicting no change gives 0.44. That supports a large change's direction, and not its size. The other quantities are unchecked. No measured shift was compared for V.", "limits": "There is no silicon channel, gate metal or fixed charge, and the layer was put at the interface by hand. The potentials have no explicit long-range electrostatics. PET-MAD's energies favour large dipoles more than r²SCAN's do, so it probably exaggerates differences between layers. The slab's free faces can set its gap. The melt's height is fixed by an assumed volume for each oxide, which the added thickness mostly repeats.", "note": "This is one small glass. Its step scatters from glass to glass by 0.6 to 1.2 V, depending on the layer, so only the mean of many is a prediction. A state's shares are as the DFT code divides it among the atoms, and another division would give other shares.", "zero_of_the_shifts": "The blank only adds HfO₂ to HfO₂, which should shift nothing, yet its vacuum step lies 0.26 ± 0.05 V from that of the stack with no layer, for an unknown cause. So the zero of these shifts is unsure by about that much, and those from the blank were mostly more negative than the measured ones.", "threshold_shift_of_all_cells_V": {"mean": -0.254, "standard_error": 0.067, "cells": 125, "mean_from_the_stack_with_no_layer": 0.003}, "r2SCAN": {"vacuum_step_hafnia_less_silica_eV": -0.068, "slab_gap_eV": 1.345, "highest_filled_state_shares": {"O": 0.95, "Si": 0.0, "Hf": 0.05, "V": 0.0}, "lowest_empty_state_shares": {"O": 0.25, "Si": 0.02, "Hf": 0.0, "V": 0.73}, "threshold_shift_V": -1.524, "largest_force_left_eV_per_angstrom": 0.093, "dopants": {"V": {"effective_coordination_number": 3.84, "oxygen_bond_angstrom": 1.703, "share_of_its_oxygens_on_Si": 0.19, "share_of_its_oxygens_on_Hf": 0.71}}, "Si_O_Si_bridges": 44, "oxygens_on_one_Si": 8, "O_O_bonds": 0}, "structure_from_the_learned_potentials": {"cell_angstrom": [10.5, 10.5, 30.0], "elements": "O O O Si O Si O Si O O O Si Si O Si O Si O O Si O O O Si Si O O O Si Si O Si O Si O Si O Si O Si O O Si O Si O O O O Si O O O O O O O O O O Si O Si O Si O O O O O Si O O O O O Hf O Hf Hf Hf Hf O O O O Hf O O Hf O O Hf O O Hf O O Hf O O O Hf O O O O Hf O Hf Hf O O O Hf O Hf O Hf O Hf O O Hf O O O O O O O O O O Hf Hf O Hf O Hf O O Hf O O V O O V O V V O O O O O V O O V O V O O V O O O O O O", "tags": "0001011001011100000101101101110001101010100110110100101011000011010100011111211122112121222222122211211121212212221112121112222121121121221221121111111111111111111111111111", "positions_angstrom": [[5.747, 2.725, 7.618], [1.735, 3.892, 5.649], [0.318, 4.396, 7.796], [6.115, 3.253, 9.147], [6.294, 5.914, 7.478], [5.114, 1.962, 11.545], [1.822, 3.809, 9.867], [0.259, 4.372, 6.168], [9.318, 0.576, 5.387], [7.622, 4.725, 11.653], [5.131, 6.697, 5.382], [9.673, 8.926, 11.331], [0.692, 4.846, 9.3], [1.0, 1.927, 11.616], [8.843, 1.992, 6.048], [10.344, 5.91, 5.765], [7.461, 5.685, 8.58], [9.013, 8.357, 6.027], [1.593, 8.544, 7.751], [6.809, 8.201, 10.268], [6.5, 4.325, 5.427], [5.853, 9.071, 9.305], [9.86, 10.354, 12.124], [5.953, 2.95, 6.029], [1.547, 7.992, 9.304], [5.49, 5.823, 12.667], [3.918, 0.04, 8.614], [5.728, 8.125, 11.497], [9.068, 4.067, 11.592], [4.272, 8.977, 8.907], [9.634, 3.344, 5.558], [9.035, 6.769, 6.229], [1.346, 0.962, 8.42], [2.179, 2.959, 11.197], [4.706, 3.018, 18.694], [6.416, 5.857, 5.848], [0.387, 8.662, 10.256], [2.049, 9.017, 6.269], [5.951, 8.804, 13.975], [10.226, 0.905, 8.451], [7.123, 6.675, 9.819], [4.352, 7.884, 7.721], [3.193, 3.701, 6.377], [1.258, 6.378, 9.33], [6.007, 4.609, 11.72], [0.735, 9.336, 5.411], [3.053, 8.389, 9.864], [5.403, 4.415, 10.161], [9.304, 1.963, 7.616], [10.39, 7.599, 13.914], [8.743, 6.346, 7.802], [9.842, 10.011, 7.724], [9.907, 4.643, 10.312], [4.4, 3.028, 5.464], [8.212, 8.913, 10.604], [3.531, 5.275, 6.858], [6.016, 1.96, 10.152], [3.553, 2.135, 11.093], [7.236, 1.981, 5.712], [2.794, 10.474, 6.376], [9.833, 9.723, 6.124], [7.792, 6.409, 5.274], [10.018, 1.304, 11.433], [9.465, 7.146, 15.134], [3.943, 6.858, 6.484], [9.681, 0.963, 9.915], [7.516, 4.09, 8.897], [9.62, 7.791, 12.491], [2.828, 7.73, 5.671], [3.059, 2.506, 7.499], [2.815, 0.906, 7.729], [1.039, 6.407, 13.58], [2.146, 2.733, 20.955], [1.446, 0.427, 19.266], [10.439, 5.121, 20.578], [6.342, 3.085, 16.657], [0.499, 5.622, 24.296], [3.912, 0.45, 17.761], [0.659, 3.192, 16.849], [0.41, 1.821, 20.434], [2.25, 8.286, 23.191], [7.498, 5.623, 24.296], [4.888, 5.388, 19.753], [9.311, 2.934, 16.109], [7.5, 6.875, 22.712], [1.953, 9.292, 16.941], [9.248, 8.286, 23.194], [9.088, 0.6, 19.792], [7.497, 4.151, 22.908], [5.745, 3.035, 23.198], [0.498, 9.401, 22.908], [9.247, 4.475, 24.723], [7.5, 0.37, 24.302], [7.496, 1.624, 22.72], [0.83, 8.842, 14.26], [0.498, 0.37, 24.302], [5.753, 9.723, 24.723], [2.248, 4.473, 24.726], [3.856, 3.769, 20.482], [7.408, 5.433, 19.877], [7.501, 9.404, 22.905], [5.715, 7.845, 21.104], [7.587, 7.296, 20.547], [7.629, 3.115, 18.968], [5.743, 1.667, 24.674], [5.672, 0.729, 15.445], [2.246, 6.915, 24.663], [0.534, 6.948, 20.558], [5.748, 6.918, 24.666], [3.997, 5.622, 24.294], [5.693, 1.386, 17.732], [3.995, 4.149, 22.906], [9.246, 9.722, 24.726], [9.25, 1.665, 24.674], [8.864, 7.18, 17.045], [9.374, 8.046, 21.141], [9.206, 4.591, 19.199], [2.246, 1.663, 24.677], [2.553, 8.522, 15.182], [5.746, 4.477, 24.72], [6.114, 4.5, 18.448], [5.731, 3.065, 21.131], [6.197, 0.781, 19.535], [2.246, 3.032, 23.201], [0.498, 6.874, 22.711], [3.998, 6.875, 22.71], [2.251, 9.72, 24.721], [10.486, 5.303, 17.286], [9.251, 6.916, 24.668], [4.428, 8.076, 15.886], [2.217, 8.098, 21.073], [0.498, 1.622, 22.719], [1.222, 3.967, 14.958], [9.477, 9.085, 17.578], [9.246, 3.035, 23.2], [3.872, 7.039, 20.508], [3.995, 1.624, 22.719], [5.751, 8.286, 23.192], [0.073, 2.961, 18.764], [4.0, 0.37, 24.301], [4.003, 9.402, 22.907], [9.237, 2.862, 21.066], [7.372, 1.923, 20.571], [0.498, 4.15, 22.909], [9.331, 6.763, 18.988], [7.813, 3.822, 16.02], [5.327, 0.682, 12.51], [7.454, 8.873, 19.282], [5.271, 7.399, 17.177], [5.55, 3.238, 12.445], [5.182, 7.544, 13.007], [1.658, 5.879, 17.426], [2.709, 5.412, 20.82], [3.578, 7.747, 13.25], [8.935, 2.459, 11.773], [2.341, 4.34, 17.55], [1.579, 1.459, 16.711], [5.13, 10.427, 14.137], [6.976, 7.73, 16.95], [7.514, 0.422, 17.368], [2.227, 0.254, 17.752], [2.257, 4.086, 12.4], [8.398, 10.043, 18.516], [9.962, 4.427, 12.918], [2.096, 6.703, 16.01], [1.044, 4.704, 13.495], [5.202, 5.715, 17.055], [4.532, 7.84, 18.632], [3.489, 10.23, 14.4], [7.58, 4.43, 14.576], [1.742, 6.873, 18.786], [7.95, 5.158, 17.253]]}, "structure_after_r2SCAN": {"cell_angstrom": [10.5, 10.5, 30.0], "elements": "O O O Si O Si O Si O O O Si Si O Si O Si O O Si O O O Si Si O O O Si Si O Si O Si O Si O Si O Si O O Si O Si O O O O Si O O O O O O O O O O Si O Si O Si O O O O O Si O O O O O Hf O Hf Hf Hf Hf O O O O Hf O O Hf O O Hf O O Hf O O Hf O O O Hf O O O O Hf O Hf Hf O O O Hf O Hf O Hf O Hf O O Hf O O O O O O O O O O Hf Hf O Hf O Hf O O Hf O O V O O V O V V O O O O O V O O V O V O O V O O O O O O", "tags": "0001011001011100000101101101110001101010100110110100101011000011010100011111211122112121222222122211211121212212221112121112222121121121221221121111111111111111111111111111", "positions_angstrom": [[5.747, 2.725, 7.618], [1.735, 3.892, 5.649], [0.318, 4.396, 7.796], [6.148, 3.228, 9.145], [6.294, 5.914, 7.478], [5.215, 1.809, 11.427], [1.892, 3.798, 9.839], [0.259, 4.372, 6.168], [9.318, 0.576, 5.387], [7.712, 4.641, 11.695], [5.131, 6.697, 5.382], [9.745, 8.882, 11.407], [0.736, 4.823, 9.302], [1.127, 1.853, 11.525], [8.843, 1.992, 6.048], [10.344, 5.91, 5.765], [7.461, 5.685, 8.58], [9.013, 8.357, 6.027], [1.593, 8.544, 7.751], [6.821, 8.15, 10.332], [6.5, 4.325, 5.427], [5.864, 9.041, 9.371], [9.948, 10.338, 12.127], [5.953, 2.95, 6.029], [1.554, 7.979, 9.303], [5.57, 5.615, 12.777], [3.918, 0.04, 8.614], [5.706, 7.915, 11.499], [9.191, 4.048, 11.652], [4.288, 8.973, 8.924], [9.634, 3.344, 5.558], [9.035, 6.769, 6.229], [1.346, 0.962, 8.42], [2.292, 2.912, 11.142], [5.216, 3.106, 19.019], [6.416, 5.857, 5.848], [0.38, 8.634, 10.24], [2.049, 9.017, 6.269], [6.305, 8.588, 13.897], [10.226, 0.905, 8.451], [7.162, 6.656, 9.821], [4.352, 7.884, 7.721], [3.193, 3.701, 6.377], [1.286, 6.361, 9.316], [6.101, 4.446, 11.787], [0.735, 9.336, 5.411], [3.054, 8.386, 9.861], [5.458, 4.332, 10.228], [9.304, 1.963, 7.616], [10.76, 7.633, 13.98], [8.743, 6.346, 7.802], [9.842, 10.011, 7.724], [9.962, 4.602, 10.314], [4.4, 3.028, 5.464], [8.225, 8.817, 10.78], [3.531, 5.275, 6.858], [6.126, 1.881, 10.052], [3.661, 2.085, 10.984], [7.236, 1.981, 5.712], [2.794, 10.474, 6.376], [9.833, 9.723, 6.124], [7.792, 6.409, 5.274], [10.121, 1.276, 11.43], [9.886, 7.184, 15.242], [3.943, 6.858, 6.484], [9.696, 0.967, 9.92], [7.516, 4.09, 8.897], [9.875, 7.812, 12.61], [2.828, 7.73, 5.671], [3.059, 2.506, 7.499], [2.815, 0.906, 7.729], [1.322, 6.393, 13.544], [2.76, 2.845, 21.128], [2.073, 0.562, 19.371], [10.926, 5.157, 20.707], [6.766, 3.054, 16.901], [1.161, 5.665, 24.487], [4.498, 0.481, 17.813], [1.119, 3.245, 16.952], [1.056, 1.931, 20.586], [2.912, 8.33, 23.382], [8.16, 5.666, 24.487], [5.452, 5.494, 19.995], [9.735, 2.928, 16.331], [8.162, 6.918, 22.903], [2.4, 9.406, 17.074], [9.91, 8.329, 23.385], [9.644, 0.673, 19.824], [8.159, 4.194, 23.099], [6.408, 3.078, 23.389], [1.16, 9.444, 23.099], [9.909, 4.518, 24.914], [8.162, 0.414, 24.493], [8.158, 1.668, 22.911], [1.254, 8.85, 14.279], [1.16, 0.413, 24.493], [6.415, 9.766, 24.914], [2.91, 4.516, 24.916], [4.458, 3.923, 20.796], [7.966, 5.485, 20.039], [8.163, 9.447, 23.096], [6.395, 7.92, 21.281], [8.276, 7.336, 20.72], [8.171, 3.152, 19.141], [6.405, 1.71, 24.865], [6.505, 0.767, 14.766], [2.909, 6.958, 24.854], [1.278, 6.901, 20.783], [6.41, 6.961, 24.857], [4.659, 5.666, 24.485], [6.195, 1.456, 18.173], [4.657, 4.193, 23.097], [9.908, 9.765, 24.917], [9.912, 1.708, 24.865], [9.27, 7.261, 17.155], [10.075, 8.03, 21.301], [9.754, 4.68, 19.28], [2.908, 1.706, 24.868], [2.957, 8.656, 15.296], [6.408, 4.52, 24.911], [6.646, 4.572, 18.676], [6.397, 3.17, 21.33], [6.746, 0.799, 19.898], [2.908, 3.076, 23.392], [1.16, 6.917, 22.902], [4.661, 6.918, 22.901], [2.913, 9.764, 24.912], [10.914, 5.306, 17.397], [9.913, 6.959, 24.859], [4.769, 7.961, 15.986], [2.876, 8.198, 21.232], [1.16, 1.666, 22.91], [1.44, 4.011, 14.965], [9.915, 9.167, 17.604], [9.908, 3.078, 23.39], [4.552, 7.192, 20.71], [4.657, 1.667, 22.91], [6.413, 8.33, 23.382], [0.66, 3.039, 18.9], [4.662, 0.413, 24.492], [4.665, 9.446, 23.098], [9.879, 2.844, 21.26], [8.011, 1.991, 20.797], [1.16, 4.193, 23.1], [9.789, 6.814, 19.052], [8.214, 3.776, 16.204], [5.417, 0.41, 12.197], [8.046, 8.904, 19.442], [5.696, 7.426, 17.298], [5.695, 3.01, 12.415], [5.361, 7.367, 13.079], [2.071, 5.954, 17.46], [3.215, 5.593, 20.998], [3.8, 7.681, 13.41], [9.093, 2.444, 11.85], [2.808, 4.429, 17.456], [2.158, 1.566, 16.794], [5.601, 10.307, 13.898], [7.379, 7.802, 17.043], [7.86, 0.438, 17.525], [2.787, 0.365, 17.839], [2.402, 3.992, 12.374], [8.89, 10.11, 18.62], [10.146, 4.473, 12.909], [2.349, 6.83, 16.039], [1.248, 4.699, 13.487], [5.655, 5.742, 17.302], [5.046, 7.935, 18.78], [4.052, 10.259, 14.597], [7.943, 4.274, 14.721], [2.209, 6.894, 18.845], [8.364, 5.187, 17.345]]}, "run_times": ["melt and quench of 2 cells with the learned potential PET-MAD, 64 runs (172 atoms): 2,081 to 5,936 s each on 4 vCPUs (AMD EPYC, Intel Xeon).", "r²SCAN relaxation, 128 runs (172 atoms): 104 to 733 s each on 16 vCPUs (AMD EPYC, Intel Xeon).", "HSE06 single point, 4 runs (172 atoms): 557 to 805 s each on 16 vCPUs (AMD EPYC)."]}